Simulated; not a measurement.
{"formula": "NaBa2Cu3O6", "space_group": "Fmmm", "property": "band gap", "method": {"name": "HSE06, without phonons or spin–orbit coupling", "program": "dft", "known_error": "In our tests on nine magnetic oxides of copper, HSE06's gap was always wider than the measured one, by 1.4 eV on average."}, "notes": ["Whether the gap is direct is judged in the zone of the magnetic cell, which is twice as large as the crystal's primitive cell and folds its bands.", "HSE06 can hold up moments and open a false gap in a compound of more than divalent copper that is really a metal.", "The remaining notes are on the crystal's structure and ground state.", "r²SCAN can choose the wrong magnetic order, or give one to a crystal that really has none."], "structure": {"cell": {"a": 8.404, "b": 11.4, "c": 14.388}, "sites": [["Na", "8i", 0, 0, 0.1696], ["Ba", "8f", 0.25, 0.25, 0.25], ["Ba", "8h", 0, 0.2684, 0], ["Cu", "8g", 0.1906, 0, 0], ["Cu", "16n", 0.1514, 0, 0.3513], ["O", "16m", 0, 0.1166, 0.311], ["O", "32p", 0.2016, 0.1111, 0.0921]], "relaxed_in": "r²SCAN", "starting_structure": "a measured one from the Crystallography Open Database"}, "values": {"band_gap_eV": 2.04, "gap_type": "direct", "least_direct_gap_eV": 2.04, "sizes_of_the_largest_moments_within_atomic_spheres_μB": {"Cu": 0.66, "O": 0.19}}, "ground_state": {"method": "r²SCAN", "program": "dft", "energy_above_hull_meV_per_atom": 0, "band_gap_eV": 0.48, "magnetic_order": "antiferromagnetic"}, "run_times": {"this_property": ["HSE06 single point with band energies (48 atoms, 12 k-points, bands at 5 k-points, spin-polarised): 1.7 min on 32 vCPUs (AMD EPYC)."]}}